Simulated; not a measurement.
{"formula": "MnFe2F8", "space_group": "I-42m", "property": "electric field gradients and quadrupole couplings", "method": {"name": "r²SCAN+U (U = 1.7 eV on Mn and 2.5 eV on Fe)", "program": "dft", "known_error": "In our tests on 74 crystals, none a known magnet or with a U, 83 quadrupole couplings lay typically 10% from the measured ones, but small ones can be far off, and in four salts with nearly degenerate d orbitals Fe's Mössbauer splittings were mostly 1.6 to 3 times too large."}, "notes": ["The gradients are for atoms at rest. Vzz is the tensor's principal value of largest size. A coupling is the size of eQVzz/h, for the isotope's tabulated quadrupole moment Q (Stone, IAEA, INDC(NDS)-0833, 2021). A site's number counts its element's sites in the structure's order.", "The gradients are those of the magnetic state, whose order, uneven filling of the orbitals or slight distortion can give a site a gradient or an asymmetry that the structure's symmetry forbids. Where it makes a site's atoms differ, the largest is given. An NQR line leaves out the hyperfine field of that order, which would split it.", "The remaining notes are on the crystal's structure and ground state.", "In our tests on five chlorides and bromides, the gap in r²SCAN with a U was up to 1.5 eV too narrow. We have tested no fluoride, whose gap may be several eV too narrow.", "r²SCAN+U can choose the wrong magnetic order, or give one to a crystal that really has none."], "values": {"sites": {"Mn": {"Vzz_1e21_V_per_m2": 3.46, "asymmetry": 0.0, "Vzz_axis": "along c", "isotope": "55Mn", "quadrupole_coupling_size_MHz": 27.6, "highest_NQR_line_MHz": 8.29}, "Fe": {"Vzz_1e21_V_per_m2": -2.87, "asymmetry": 0.39}, "F1": {"Vzz_1e21_V_per_m2": 9.47, "asymmetry": 0.62}, "F2": {"Vzz_1e21_V_per_m2": 11.6, "asymmetry": 0.04}}}, "structure": {"cell": {"a": 4.698, "c": 11.343}, "sites": [["Mn", "2a", 0, 0, 0], ["Fe", "4e", 0, 0, 0.3206], ["F", "8i", 0.2042, 0.2042, 0.1896], ["F", "8i", 0.2171, 0.2171, 0.427]], "relaxed_in": "r²SCAN+U (U = 1.7 eV on Mn and 2.5 eV on Fe)", "starting_structure": "a calculated one from the Open Quantum Materials Database"}, "ground_state": {"method": "r²SCAN+U", "program": "dft", "energy_above_hull_meV_per_atom": 31, "magnetic_order": "antiferromagnetic"}, "notes_on_the_results": {"notes": ["By Löwdin's projections, Mn's d orbitals hold 5.15 electrons, and dxy + dx²−y² − (dxz + dyz)/2 − dz² is +0.01, with z along the axis of Vzz. These counts move charge from anions to cations, so they compare only between sites with like neighbours, and to about 0.03 electron. A positive imbalance makes Vzz more positive, but uneven p orbitals, which aren't counted, often outweigh it.", "The remaining notes are on the crystal's structure and ground state.", "The crystal's relaxation began in space group I-4 with 11 atoms in the primitive cell, and ended within 0.03 Å of the higher symmetry of space group I-42m."]}, "run_times": {"this_property": ["r²SCAN+U single point with electric field gradients (22 atoms, 144 k-points, spin-polarised): 22 s on 16 vCPUs (AMD EPYC).", "r²SCAN+U single point (22 atoms, 144 k-points, spin-polarised): 24 s on 16 vCPUs (Intel Xeon).", "Together these used 12 vCPU-minutes."]}}